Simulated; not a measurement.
{"formula": "Ca2YbSbO6", "space_group": "Pc", "property": "relaxed structure and formation energy", "method": {"name": "r²SCAN", "program": "dft", "known_error": "On oxides and halides in our tests, it missed measured formation enthalpies by 0.07 eV per atom and volumes by 1% on average. Its competing phases and elements may have used any of our builds. Put on one zero, their energies agreed within 0.13 meV per atom in nine of ten, but about one magnetic run in fifty ended in another state."}, "notes": ["The values with spin–orbit coupling rest on a further run, with no atom moved and the spins started along c. All the others leave it out.", "The hull is built from a list of measured and predicted phases of these elements, in the same method. Most of those were relaxed by a learned potential and then loosely by DFT, which in a few left the potential's cell as it was.", "A label such as Ca1 counts that element's sites, in the structure's order.", "The formation energy is relative to fcc Ca, fcc Yb, rhombohedral Sb and O₂ molecules.", "Our list of phases has no other structure of this formula, so none was compared.", "r²SCAN binds trivalent Yb too weakly, by about 0.6 eV for each Yb atom beyond its usual error, and divalent YbCl₂ by 0.4, in our tests against measurement. It also puts Yb's filled 4f levels too high, which narrows the gap of a compound of divalent Yb or closes it.", "Beside the open 4f shell of trivalent Ce, Eu or Yb, the gap in r²SCAN usually opens at the 4f levels, and was 4 to 8 times too narrow in our tests on five oxides.", "With spin–orbit coupling a gap in r²SCAN is usually too narrow, so it needn't be nearer the real one than the gap without.", "r²SCAN can choose the wrong magnetic order, or give one to a crystal that really has none."], "caution": "Some of these results are doubtful; see the notes after them.", "structure": {"cell": {"a": 5.533, "b": 5.817, "c": 9.692, "beta": 123.83}, "sites": [["Ca", "2a", 0, 0.2017, 0], ["Ca", "2a", 0.2292, 0.2515, 0.7437], ["Yb", "2a", 0.4483, 0.3055, 0.4763], ["Sb", "2a", 0.7349, 0.2394, 0.2501], ["O", "2a", 0.009, 0.4923, 0.8401], ["O", "2a", 0.0891, 0.0659, 0.3107], ["O", "2a", 0.395, 0.4089, 0.2132], ["O", "2a", 0.5092, 0.0571, 0.6705], ["O", "2a", 0.6231, 0.3289, 0.024], ["O", "2a", 0.822, 0.1733, 0.4776]], "relaxed_in": "r²SCAN", "before_relaxation": {"source": "a guess, made by putting other elements into another crystal's structure, and relaxing or resizing it with learned potentials", "space_group": "Pc", "cell": {"a": 5.528, "b": 5.81, "c": 9.757, "beta": 123.85}, "sites": [["Ca", "2a", 0, 0.2007, 0], ["Ca", "2a", 0.2278, 0.2511, 0.7434], ["Yb", "2a", 0.447, 0.3048, 0.4749], ["Sb", "2a", 0.7326, 0.2398, 0.2493], ["O", "2a", 0.0056, 0.491, 0.8391], ["O", "2a", 0.0861, 0.0663, 0.3093], ["O", "2a", 0.3928, 0.4078, 0.2146], ["O", "2a", 0.5051, 0.056, 0.6682], ["O", "2a", 0.6199, 0.3292, 0.0243], ["O", "2a", 0.8198, 0.1741, 0.4757]]}}, "values": {"formation_energy_eV_per_atom": -2.814, "energy_above_hull_meV_per_atom": 0, "cohesive_energy_eV_per_atom": 5.39, "band_gap_eV": 0.94, "gap_is_direct": false, "least_direct_gap_eV": 0.97, "density_g_per_cm3": 6.04, "volume_Å3_per_atom": 12.95, "magnetic_order": "ferromagnetic", "kind_of_order_is_decided_in_this_method": false, "net_moment_μB_per_formula_unit": 1.0, "formation_energy_with_spin_orbit_eV_per_atom": -2.822, "band_gap_with_spin_orbit_eV": 0.76, "dimensions_of_bonding": 3, "is_polar": true, "nearest_neighbours_Å": {"Sb–O": 1.97, "Yb–O": 2.2, "Ca–O": 2.23}, "neighbours": {"Ca1": "8 O (4 at 2.31 to 2.35 and 4 at 2.65 to 2.94 Å) [1 more O at 3.41 Å]", "Ca2": "6 O at 2.23 to 2.40 Å [CaO₆ octahedron, angles 78 to 104°]", "Yb": "7 O (6 at 2.20 to 2.47 and 1 at 2.98 Å) [1 more O at 3.32 Å]", "Sb": "6 O at 1.97 to 2.01 Å [SbO₆ octahedron, angles 83 to 96°]", "O1, O5 and O6": "1 Sb at 1.99 to 2.01 Å, 2 Ca at 2.31 to 2.40 Å and 1 Yb at 2.20 to 2.34 Å", "O2 and O4": "1 Sb at 1.98 to 2.01 Å, 1 Yb at 2.22 to 2.24 Å and 3 Ca (1 at 2.23 to 2.33 and 2 at 2.65 to 2.94 Å)", "O3": "1 Sb at 1.97 Å, 2 Ca at 2.27 and 2.34 Å and 2 Yb at 2.47 and 2.98 Å"}, "shortest_distances_of_other_pairs_Å": {"Ca–Yb": 3.19, "Ca–Sb": 3.26, "Ca–Ca": 3.29, "Yb–Sb": 3.3}, "lowest_mixture_of_other_formulas": [{"formula": "Ca2Sb2O7", "space_group": "Imma", "share_of_atoms": 0.55, "formation_energy_eV_per_atom": -2.36, "structure_is_from": "the Materials Project"}, {"formula": "Yb2O3", "space_group": "Ia-3", "share_of_atoms": 0.25, "formation_energy_eV_per_atom": -3.469, "structure_is_from": "the Materials Project"}, {"formula": "CaO", "space_group": "Fm-3m", "share_of_atoms": 0.2, "formation_energy_eV_per_atom": -3.219, "structure_is_from": "the Materials Project"}], "energy_above_that_mixture_meV_per_atom": -5}, "notes_on_the_results": {"notes": ["DFT reaches this structure both by itself and after a learned potential has taken the relaxation's first steps. No distortion of lower symmetry was looked for, except any that an order of spins or orbitals brings, so the crystal may be unstable against one.", "The lowest orders that were compared lie within 1 meV per magnetic atom of each other, so in this method the crystal would order only below about 10 K, if at all, unless other pairs of spins couple more strongly.", "Through its 8 O, Ca1 shares faces with 1 Ca and 1 Sb, edges with 2 Ca, 3 Yb and 2 Sb, and corners with 5 Ca, 3 Yb and 1 Sb. Through its 6 O, Ca2 shares faces with 1 Ca and 1 Yb, edges with 2 Ca and 1 Yb, and corners with 1 Ca (Ca–O–Ca 109°), 2 Yb and 6 Sb. Through its 7 O, Yb shares a face with 1 Ca, edges with 4 Ca and 3 Sb, and corners with 5 Ca, 2 Yb and 1 Sb. Through its 6 O, Sb shares a face with 1 Ca, edges with 2 Ca and 3 Yb, and corners with 7 Ca and 1 Yb.", "The relaxed crystal is itself among the listed phases, one built by analogy with a form of Ca₂LaSbO₆.", "The magnetic order is undecided, since the lowest states are too close to rank with confidence.", "The band gap is indirect, from the zone-boundary point k = (0.5, 0, 0) to the zone-boundary point k = (0.5, 0.5, 0). Both edges of the gap belong to the minority spin. The least direct gap within one spin lies at the zone-boundary point k = (0.5, 0, 0). Here k is in the reciprocal axes of the conventional cell."]}, "run_times": {"relaxation_and_ground_state": ["The learned potential PET-MAD, first guess at the structure, which DFT may not use (20 atoms): 17 s on 4 vCPUs (AMD EPYC).", "r²SCAN single point, 3 runs (20 atoms): from 27 s (72 k-points, light settings) to 53 s (36 k-points, spin-polarised) on 4 vCPUs (Intel Xeon), summing to 2.1 min.", "r²SCAN single point, 20 runs (spin-polarised): from 12 s (20 atoms, 72 k-points, light settings) to 64 s (40 atoms, 36 k-points, light settings) on 16 vCPUs, summing to 11 min.", "r²SCAN relaxation, 2 runs (20 atoms, spin-polarised): 19 s (36 k-points, 4 steps) and 65 s (72 k-points, 7 steps) on 16 vCPUs.", "r²SCAN single point with band energies, 4 runs (20 atoms, spin-polarised): from 28 s (54 k-points, bands at 19 k-points) to 64 s (150 k-points, bands at 163 k-points) on 16 vCPUs, summing to 3.1 min.", "r²SCAN+SOC single point with band energies, 2 runs (20 atoms, 54 k-points): 52 s (with a search for the band edges over many further k-points) and 60 s (bands at 19 k-points) on 16 vCPUs (AMD EPYC).", "Together these used 4.8 vCPU-hours."]}}